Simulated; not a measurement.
{"material": "amorphous SiO₂/largely crystalline HfO₂ with an oxide layer of 75% Th and 25% Ge", "family": "dipole layers between amorphous silica and largely crystalline hafnia", "design": {"dopant": "Ge", "codopant": "Th", "share": 75}, "added_cations_1e14_per_cm2": {"Ge": 1.81, "Th": 5.44}, "method": "Learned potentials made this structure. NEP89 quenched the two films, and PET-MAD relaxed them, and then, with every mass set to 25 u, melted the middle of the stack at 5000 K, held it at 3200 K for 4.5 ps, cooled it to 1400 K in 9 ps and then to 100 K, and relaxed it. r²SCAN at 500 eV (PAW, Γ point, dipole correction) then relaxed it for up to 12 steps, towards 0.12 eV/Å. Atoms tagged 0 stayed where the potentials put them, and those tagged 2 moved as one body. The undoped stacks' and crystalline oxides' values were calculated beforehand in the DFT code, with the same PAW files. A threshold shift is the vacuum step of a blank, which is the same stack with a layer of HfO₂, less this stack's.", "check_against_measurements": "This method missed its check: for six elements, differences between mean shifts were 0.32 V off, where 0.25 was allowed and predicting no change gives 0.44. That supports a large change's direction, and not its size. The other quantities are unchecked. No measured shift was compared for Ge. No measured shift was compared for Th.", "limits": "There is no silicon channel, gate metal or fixed charge, and the layer was put at the interface by hand. The potentials have no explicit long-range electrostatics. PET-MAD's energies favour large dipoles more than r²SCAN's do, so it probably exaggerates differences between layers. The slab's free faces can set its gap. The melt's height is fixed by an assumed volume for each oxide, which the added thickness mostly repeats.", "note": "This is one small glass. Its step scatters from glass to glass by 0.6 to 1.2 V, depending on the layer, so only the mean of many is a prediction. A state's shares are as the DFT code divides it among the atoms, and another division would give other shares.", "zero_of_the_shifts": "The blank only adds HfO₂ to HfO₂, which should shift nothing, yet its vacuum step lies 0.26 ± 0.05 V from that of the stack with no layer, for an unknown cause. So the zero of these shifts is unsure by about that much, and those from the blank were mostly more negative than the measured ones.", "threshold_shift_of_all_cells_V": {"mean": -0.305, "standard_error": 0.062, "cells": 126, "mean_from_the_stack_with_no_layer": -0.036}, "r2SCAN": {"vacuum_step_hafnia_less_silica_eV": -1.968, "slab_gap_eV": 3.718, "highest_filled_state_shares": {"O": 0.95, "Si": 0.02, "Hf": 0.01, "Th": 0.02, "Ge": 0.0}, "lowest_empty_state_shares": {"O": 0.44, "Si": 0.0, "Hf": 0.48, "Th": 0.02, "Ge": 0.07}, "threshold_shift_V": 0.553, "largest_force_left_eV_per_angstrom": 0.228, "dopants": {"Ge": {"effective_coordination_number": 3.87, "oxygen_bond_angstrom": 1.764, "share_of_its_oxygens_on_Si": 0.12, "share_of_its_oxygens_on_Hf": 0.5}, "Th": {"effective_coordination_number": 5.47, "oxygen_bond_angstrom": 2.338, "share_of_its_oxygens_on_Si": 0.39, "share_of_its_oxygens_on_Hf": 0.46}}, "Si_O_Si_bridges": 43, "oxygens_on_one_Si": 10, "O_O_bonds": 0}, "structure_from_the_learned_potentials": {"cell_angstrom": [10.5, 10.5, 30.0], "elements": "O O O O O Si Si O Si Si Si O Si Si O O O Si O Si Si O O Si Si Si O O O O O Si O O O O O O O O Si O O O Si O O O O O O O O Si O O O Si Si O Si Si Si O Si O Si O O O O O Hf O O O Hf O Hf O O O O O O O Hf O O O Hf Hf O O O O Hf O O O O O O Hf Hf O Hf O Hf O O Hf O O Hf Hf O O Hf O Hf O Hf O Hf O Hf O O Hf O Hf O O Hf O O O O O O O Hf Hf O Th O Ge O O O O O Th O Th O O O Ge Th O O Th O O O Th", "tags": "101011000000111100101101001100010011001110100001010111001011010010110110211222221212112212212221212111111112222111222112211211122212121221211211111111111111111111111111", "positions_angstrom": [[10.056, 7.771, 11.327], [6.463, 9.793, 5.429], [10.342, 8.966, 13.646], [7.145, 3.904, 5.81], [5.956, 1.264, 16.474], [9.325, 0.769, 9.174], [5.062, 9.721, 6.267], [4.737, 3.018, 6.353], [2.286, 0.317, 6.347], [1.471, 7.931, 7.616], [6.609, 5.971, 8.702], [3.157, 4.156, 8.083], [2.684, 5.761, 12.027], [0.121, 7.511, 12.848], [1.191, 8.088, 9.194], [4.237, 6.25, 11.761], [5.326, 6.929, 8.328], [5.747, 4.28, 6.545], [8.817, 10.418, 15.276], [3.699, 2.698, 7.543], [0.407, 8.802, 10.397], [6.388, 5.05, 12.772], [3.79, 0.089, 5.711], [6.474, 4.934, 14.424], [8.681, 3.822, 6.378], [6.807, 9.943, 8.696], [9.904, 9.964, 9.916], [4.218, 8.932, 11.359], [4.597, 8.189, 6.158], [6.177, 4.528, 8.096], [0.676, 4.201, 8.722], [3.89, 1.929, 10.259], [8.748, 3.639, 7.998], [8.982, 10.395, 5.49], [2.776, 4.57, 13.097], [6.58, 5.872, 10.31], [1.889, 9.407, 7.058], [8.011, 6.479, 7.982], [9.814, 2.118, 9.918], [7.683, 0.725, 9.193], [2.164, 4.264, 9.406], [4.516, 2.015, 8.762], [5.198, 4.305, 15.144], [9.978, 0.842, 7.706], [9.97, 1.032, 6.09], [5.452, 10.163, 7.806], [8.366, 7.775, 5.667], [2.693, 3.034, 10.345], [2.732, 6.909, 7.364], [1.527, 9.33, 11.418], [0.962, 0.732, 5.483], [0.215, 4.295, 14.279], [5.112, 2.012, 11.301], [2.979, 9.952, 11.688], [9.45, 2.54, 5.731], [2.49, 1.681, 7.22], [6.395, 7.674, 12.154], [7.912, 9.303, 6.008], [5.806, 9.037, 11.414], [6.462, 9.016, 9.949], [9.066, 6.73, 6.722], [5.842, 6.137, 11.724], [4.341, 6.862, 7.018], [4.889, 5.607, 6.113], [6.029, 1.425, 12.521], [9.337, 5.275, 6.04], [9.729, 3.676, 9.327], [6.411, 10.283, 12.251], [0.046, 7.358, 7.052], [2.173, 5.484, 10.484], [9.334, 4.406, 10.697], [7.828, 9.237, 7.642], [9.606, 9.453, 23.031], [0.585, 6.276, 17.221], [6.418, 3.875, 19.343], [0.219, 0.704, 22.751], [6.937, 7.703, 24.122], [5.786, 2.453, 24.561], [4.346, 2.452, 23.041], [2.978, 9.445, 24.504], [6.946, 9.078, 17.361], [0.534, 5.954, 24.567], [8.938, 2.366, 20.58], [5.786, 5.957, 24.561], [5.213, 1.468, 13.88], [3.675, 2.523, 20.758], [6.938, 4.204, 24.127], [2.977, 5.948, 24.515], [4.269, 9.586, 20.88], [0.219, 4.202, 22.754], [9.603, 2.454, 23.034], [8.274, 0.414, 20.21], [2.941, 0.702, 22.556], [5.466, 4.202, 22.745], [2.978, 2.444, 24.52], [4.38, 9.226, 16.988], [9.605, 5.954, 23.03], [0.884, 3.672, 16.8], [0.534, 2.451, 24.571], [4.162, 5.866, 20.956], [8.957, 7.738, 16.097], [6.945, 6.098, 20.44], [3.828, 4.502, 18.681], [2.65, 0.599, 20.335], [8.125, 4.274, 20.3], [0.971, 4.073, 19.68], [8.145, 7.704, 20.567], [5.468, 7.7, 22.736], [4.349, 5.95, 23.041], [2.944, 7.69, 22.555], [8.225, 2.457, 24.499], [5.403, 5.774, 19.174], [8.908, 2.231, 17.335], [1.808, 6.346, 20.158], [1.686, 7.699, 24.14], [1.684, 4.198, 24.147], [8.194, 4.203, 22.542], [3.568, 6.476, 15.733], [5.164, 7.513, 16.163], [8.194, 0.708, 22.542], [6.935, 0.704, 24.124], [9.158, 7.449, 18.829], [7.801, 0.735, 16.884], [8.225, 9.454, 24.492], [0.191, 5.951, 19.09], [4.54, 7.698, 19.11], [5.328, 9.605, 18.812], [2.942, 4.191, 22.563], [0.535, 9.451, 24.568], [4.351, 9.45, 23.033], [6.678, 6.524, 14.87], [1.686, 0.7, 24.142], [9.371, 9.403, 20.955], [0.222, 7.704, 22.746], [2.796, 4.345, 20.433], [5.786, 9.453, 24.554], [8.226, 5.957, 24.494], [1.786, 9.297, 20.163], [8.196, 7.701, 22.539], [6.925, 9.21, 20.158], [6.12, 6.316, 17.469], [5.464, 0.704, 22.74], [0.111, 2.765, 18.305], [3.05, 7.871, 20.489], [9.224, 4.528, 18.609], [7.809, 8.434, 14.151], [10.192, 1.382, 13.345], [0.032, 0.104, 14.464], [9.445, 5.928, 20.904], [3.476, 2.429, 16.316], [7.919, 4.188, 14.659], [3.977, 0.629, 18.792], [1.402, 0.199, 15.475], [3.878, 0.343, 15.241], [5.789, 8.966, 14.791], [9.652, 5.256, 15.863], [1.211, 1.429, 19.287], [9.06, 10.161, 18.288], [9.48, 6.653, 13.646], [8.636, 8.551, 17.582], [4.965, 2.518, 18.033], [6.732, 0.9, 18.931], [7.437, 2.18, 12.513], [2.849, 4.432, 15.316], [3.114, 0.551, 10.512], [3.081, 10.384, 13.207], [1.618, 6.853, 12.719], [9.276, 3.313, 12.739]]}, "structure_after_r2SCAN": {"cell_angstrom": [10.5, 10.5, 30.0], "elements": "O O O O O Si Si O Si Si Si O Si Si O O O Si O Si Si O O Si Si Si O O O O O Si O O O O O O O O Si O O O Si O O O O O O O O Si O O O Si Si O Si Si Si O Si O Si O O O O O Hf O O O Hf O Hf O O O O O O O Hf O O O Hf Hf O O O O Hf O O O O O O Hf Hf O Hf O Hf O O Hf O O Hf Hf O O Hf O Hf O Hf O Hf O Hf O O Hf O Hf O O Hf O O O O O O O Hf Hf O Th O Ge O O O O O Th O Th O O O Ge Th O O Th O O O Th", "tags": "101011000000111100101101001100010011001110100001010111001011010010110110211222221212112212212221212111111112222111222112211211122212121221211211111111111111111111111111", "positions_angstrom": [[10.143, 7.845, 11.348], [6.463, 9.793, 5.429], [10.648, 9.041, 13.615], [7.145, 3.904, 5.81], [6.234, 1.414, 16.172], [9.316, 0.788, 9.171], [5.062, 9.721, 6.267], [4.737, 3.018, 6.353], [2.286, 0.317, 6.347], [1.471, 7.931, 7.616], [6.609, 5.971, 8.702], [3.157, 4.156, 8.083], [2.789, 5.812, 11.928], [0.312, 7.59, 12.824], [1.187, 8.091, 9.183], [4.3, 6.326, 11.58], [5.326, 6.929, 8.328], [5.747, 4.28, 6.545], [9.093, 10.578, 15.11], [3.699, 2.698, 7.543], [0.448, 8.863, 10.368], [6.266, 5.084, 12.818], [3.79, 0.089, 5.711], [6.664, 5.012, 14.414], [8.681, 3.822, 6.378], [6.807, 9.943, 8.696], [9.891, 9.989, 9.922], [4.264, 8.96, 11.42], [4.597, 8.189, 6.158], [6.177, 4.528, 8.096], [0.676, 4.201, 8.722], [4.008, 2.042, 10.295], [8.748, 3.639, 7.998], [8.982, 10.395, 5.49], [2.939, 4.62, 12.989], [6.649, 5.856, 10.309], [1.889, 9.407, 7.058], [8.011, 6.479, 7.982], [9.808, 2.14, 9.919], [7.677, 0.735, 9.184], [2.172, 4.279, 9.395], [4.516, 2.015, 8.762], [5.593, 4.387, 15.443], [9.978, 0.842, 7.706], [9.97, 1.032, 6.09], [5.452, 10.163, 7.806], [8.366, 7.775, 5.667], [2.76, 3.1, 10.368], [2.732, 6.909, 7.364], [1.605, 9.436, 11.302], [0.962, 0.732, 5.483], [0.381, 4.415, 14.219], [5.348, 2.218, 11.178], [3.039, 9.989, 11.74], [9.45, 2.54, 5.731], [2.49, 1.681, 7.22], [6.462, 7.699, 12.12], [7.912, 9.303, 6.008], [5.848, 9.066, 11.404], [6.463, 8.991, 9.923], [9.066, 6.73, 6.722], [5.891, 6.175, 11.698], [4.341, 6.862, 7.018], [4.889, 5.607, 6.113], [6.147, 1.51, 12.427], [9.337, 5.275, 6.04], [9.729, 3.695, 9.314], [6.489, 10.363, 12.128], [0.046, 7.358, 7.052], [2.166, 5.528, 10.435], [9.359, 4.448, 10.677], [7.828, 9.237, 7.642], [9.881, 9.803, 22.773], [0.884, 6.406, 16.903], [6.745, 4.225, 19.083], [0.493, 1.053, 22.494], [7.212, 8.053, 23.864], [6.061, 2.803, 24.303], [4.621, 2.801, 22.784], [3.253, 9.795, 24.246], [7.292, 9.425, 17.156], [0.808, 6.304, 24.309], [9.269, 2.713, 20.273], [6.061, 6.306, 24.303], [5.171, 1.548, 13.68], [3.986, 2.861, 20.589], [7.213, 4.554, 23.869], [3.251, 6.298, 24.257], [4.586, 9.956, 20.633], [0.494, 4.551, 22.497], [9.878, 2.803, 22.776], [8.57, 0.743, 19.948], [3.216, 1.052, 22.298], [5.741, 4.551, 22.488], [3.252, 2.794, 24.262], [4.647, 9.386, 16.808], [9.879, 6.303, 22.772], [1.147, 3.833, 16.676], [0.809, 2.8, 24.313], [4.432, 6.169, 20.722], [9.199, 7.946, 15.928], [7.256, 6.44, 20.246], [4.145, 4.795, 18.434], [3.059, 0.97, 20.028], [8.417, 4.634, 20.055], [1.235, 4.418, 19.451], [8.461, 8.056, 20.303], [5.742, 8.049, 22.478], [4.624, 6.299, 22.783], [3.218, 8.039, 22.298], [8.5, 2.807, 24.241], [5.701, 6.095, 19.016], [9.14, 2.619, 17.021], [2.163, 6.694, 19.786], [1.961, 8.049, 23.883], [1.959, 4.548, 23.889], [8.469, 4.553, 22.284], [3.836, 6.612, 15.468], [5.383, 7.658, 15.956], [8.468, 1.057, 22.284], [7.21, 1.054, 23.867], [9.529, 7.819, 18.587], [8.1, 1.041, 16.647], [8.5, 9.804, 24.234], [0.512, 6.286, 18.808], [4.913, 8.036, 18.959], [5.66, 9.965, 18.53], [3.216, 4.541, 22.305], [0.81, 9.801, 24.31], [4.626, 9.8, 22.775], [6.988, 6.595, 14.781], [1.961, 1.049, 23.885], [9.673, 9.738, 20.71], [0.497, 8.054, 22.489], [3.089, 4.639, 20.161], [6.061, 9.803, 24.297], [8.501, 6.307, 24.236], [2.156, 9.672, 19.817], [8.471, 8.051, 22.282], [7.24, 9.566, 19.915], [6.427, 6.635, 17.32], [5.739, 1.053, 22.482], [0.319, 3.03, 18.183], [3.353, 8.234, 20.223], [9.49, 4.884, 18.358], [8.025, 8.576, 13.989], [10.569, 1.434, 13.194], [0.318, 0.184, 14.365], [9.765, 6.284, 20.646], [3.656, 2.642, 16.069], [8.12, 4.251, 14.458], [4.366, 1.041, 18.47], [1.557, 0.358, 15.526], [3.944, 0.489, 15.19], [6.033, 9.039, 14.596], [9.73, 5.424, 15.742], [1.535, 1.786, 19.105], [9.426, 10.524, 18.05], [9.66, 6.757, 13.616], [8.985, 8.913, 17.332], [5.394, 2.986, 17.489], [7.094, 1.253, 18.634], [7.608, 2.157, 12.57], [2.818, 4.619, 15.215], [3.304, 0.676, 10.701], [3.01, 10.294, 13.291], [1.79, 6.926, 12.662], [9.486, 3.3, 12.669]]}, "run_times": ["melt and quench of 2 cells with the learned potential PET-MAD, 64 runs (168 atoms): 3,576 to 6,918 s each on 4 vCPUs (AMD EPYC, Intel Xeon).", "r²SCAN relaxation, 127 runs (168 atoms): 183 to 1,219 s each on 16 vCPUs (AMD EPYC, Intel Xeon).", "HSE06 single point, 4 runs (168 atoms): 518 to 1,259 s each on 16 vCPUs (AMD EPYC, Intel Xeon)."]}